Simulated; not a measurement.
{"formula": "Ba4Zr3TiO12", "space_group": "I4mm", "property": "shifts of the vibrations at Γ with pressure", "method": {"name": "harmonic modes at Γ, from force constants by perturbation theory in r²SCAN, in cells with 2% less and more volume, with the shape and atoms relaxed", "program": "The DFT code, with our own scripts for the modes and their slopes", "known_error": "In our tests on 14 insulators without moments, half of 62 measured slopes, all under 10 cm⁻¹ per GPa, were met within 0.4, and nine in ten within 1.1."}, "notes": ["A Grüneisen parameter is −d ln ν/d ln V, and a slope is that times the frequency over the bulk modulus, both at zero pressure and 0 K.", "A line whose frequency is imaginary or zero is given no shift.", "In our tests, two codes' Grüneisen parameters differed by up to 0.15 for lines above 170 cm⁻¹, and mostly by up to 0.4 for those from 90 to 150, and none under 90 was compared. For a line near 90 cm⁻¹ that pressure softens fast, they were −5.9 and −4.4.", "Polar modes are taken at their transverse frequencies.", "A negative frequency is an imaginary one.", "The remaining notes are on the crystal's structure and ground state.", "In a wide-gap oxide of Ti, V, Nb, Ta, Mo or W, the gap in r²SCAN is typically 0 to 15% below the measured edge of absorption, by our tests."], "caution": "Some of these results are doubtful; see the notes after them.", "structure": {"cell": {"a": 8.302, "c": 8.323}, "sites": [["Ba", "8c", 0.2495, 0.2495, 0], ["Zr", "2a", 0, 0, 0.2465], ["Zr", "4b", 0, 0.5, 0.2521], ["Ti", "2a", 0, 0, 0.7446], ["O", "2a", 0, 0, -0.0012], ["O", "2a", 0, 0, 0.5141], ["O", "4b", 0, 0.5, 0.0032], ["O", "8d", 0.2421, 0, 0.7533], ["O", "8d", 0.25, 0, 0.2558]], "relaxed_in": "r²SCAN", "starting_structure": "an ordered model of a disordered alloy, made by putting other elements into a structure from the Materials Project or the Crystallography Open Database and relaxing it with the learned potential PET-OMat"}, "values": {"highest_mode_slope_cm-1_per_GPa": null, "highest_mode_gruneisen_parameter": null, "least_gruneisen_parameter_of_modes_from_50_cm-1": null, "modes": [{"frequency_cm-1": -68, "symmetry": "E", "allowed_in": "Raman and infrared", "gruneisen_parameter": null, "slope_cm-1_per_GPa": null, "kinetic_energy_and_motion": "O 43%, Zr 28%, Ti 25%"}, {"frequency_cm-1": 76, "symmetry": "B2", "allowed_in": "Raman", "gruneisen_parameter": null, "slope_cm-1_per_GPa": null, "kinetic_energy_and_motion": "Ba 100%"}, {"frequency_cm-1": 79, "symmetry": "A1", "allowed_in": "Raman and infrared", "gruneisen_parameter": null, "slope_cm-1_per_GPa": null, "kinetic_energy_and_motion": "Ba 89%"}, {"frequency_cm-1": 80, "symmetry": "E", "allowed_in": "Raman and infrared", "gruneisen_parameter": null, "slope_cm-1_per_GPa": null, "kinetic_energy_and_motion": "Ba 88%"}, {"frequency_cm-1": 94, "symmetry": "A2", "allowed_in": "neither Raman nor infrared", "gruneisen_parameter": null, "slope_cm-1_per_GPa": null, "kinetic_energy_and_motion": "Ba 100%"}, {"frequency_cm-1": 94, "symmetry": "B2", "allowed_in": "Raman", "gruneisen_parameter": null, "slope_cm-1_per_GPa": null, "kinetic_energy_and_motion": "Ba 100%"}, {"frequency_cm-1": 98, "symmetry": "E", "allowed_in": "Raman and infrared", "gruneisen_parameter": null, "slope_cm-1_per_GPa": null, "kinetic_energy_and_motion": "Ba 91%"}, {"frequency_cm-1": 98, "symmetry": "B1", "allowed_in": "Raman", "gruneisen_parameter": null, "slope_cm-1_per_GPa": null, "kinetic_energy_and_motion": "Ba 94%"}, {"frequency_cm-1": 113, "symmetry": "A1", "allowed_in": "Raman and infrared", "gruneisen_parameter": null, "slope_cm-1_per_GPa": null, "kinetic_energy_and_motion": "O 48%, Zr 25%, Ba 24%"}, {"frequency_cm-1": 117, "symmetry": "A2", "allowed_in": "neither Raman nor infrared", "gruneisen_parameter": null, "slope_cm-1_per_GPa": null, "kinetic_energy_and_motion": "O 100%"}, {"frequency_cm-1": 118, "symmetry": "E", "allowed_in": "Raman and infrared", "gruneisen_parameter": null, "slope_cm-1_per_GPa": null, "kinetic_energy_and_motion": "O 97%"}, {"frequency_cm-1": 131, "symmetry": "E", "allowed_in": "Raman and infrared", "gruneisen_parameter": null, "slope_cm-1_per_GPa": null, "kinetic_energy_and_motion": "Ba 46%, O 22%, Zr 20%"}, {"frequency_cm-1": 140, "symmetry": "A1", "allowed_in": "Raman and infrared", "gruneisen_parameter": null, "slope_cm-1_per_GPa": null, "kinetic_energy_and_motion": "Zr 46%, Ti 28%, Ba 23%"}, {"frequency_cm-1": 178, "symmetry": "E", "allowed_in": "Raman and infrared", "gruneisen_parameter": null, "slope_cm-1_per_GPa": null, "kinetic_energy_and_motion": "Zr 71%, O 26%"}, {"frequency_cm-1": 183, "symmetry": "A1", "allowed_in": "Raman and infrared", "gruneisen_parameter": null, "slope_cm-1_per_GPa": null, "kinetic_energy_and_motion": "Zr 53%, O 38%"}, {"frequency_cm-1": 210, "symmetry": "B1", "allowed_in": "Raman", "gruneisen_parameter": null, "slope_cm-1_per_GPa": null, "kinetic_energy_and_motion": "O 92%"}, {"frequency_cm-1": 211, "symmetry": "E", "allowed_in": "Raman and infrared", "gruneisen_parameter": null, "slope_cm-1_per_GPa": null, "kinetic_energy_and_motion": "O 92%"}, {"frequency_cm-1": 221, "symmetry": "A1", "allowed_in": "Raman and infrared", "gruneisen_parameter": null, "slope_cm-1_per_GPa": null, "kinetic_energy_and_motion": "O 60%, Zr 25%"}, {"frequency_cm-1": 225, "symmetry": "E", "allowed_in": "Raman and infrared", "gruneisen_parameter": null, "slope_cm-1_per_GPa": null, "kinetic_energy_and_motion": "O 66%, Zr 19%"}, {"frequency_cm-1": 240, "symmetry": "B1", "allowed_in": "Raman", "gruneisen_parameter": null, "slope_cm-1_per_GPa": null, "kinetic_energy_and_motion": "O 78%, Zr 21%"}, {"frequency_cm-1": 241, "symmetry": "E", "allowed_in": "Raman and infrared", "gruneisen_parameter": null, "slope_cm-1_per_GPa": null, "kinetic_energy_and_motion": "O 79%, Zr 20%"}, {"frequency_cm-1": 285, "symmetry": "E", "allowed_in": "Raman and infrared", "gruneisen_parameter": null, "slope_cm-1_per_GPa": null, "kinetic_energy_and_motion": "O 100%"}, {"frequency_cm-1": 286, "symmetry": "A2", "allowed_in": "neither Raman nor infrared", "gruneisen_parameter": null, "slope_cm-1_per_GPa": null, "kinetic_energy_and_motion": "O 100%"}, {"frequency_cm-1": 305, "symmetry": "E", "allowed_in": "Raman and infrared", "gruneisen_parameter": null, "slope_cm-1_per_GPa": null, "kinetic_energy_and_motion": "O 100%"}, {"frequency_cm-1": 306, "symmetry": "B2", "allowed_in": "Raman", "gruneisen_parameter": null, "slope_cm-1_per_GPa": null, "kinetic_energy_and_motion": "O 100%"}, {"frequency_cm-1": 358, "symmetry": "A1", "allowed_in": "Raman and infrared", "gruneisen_parameter": null, "slope_cm-1_per_GPa": null, "kinetic_energy_and_motion": "O 54%, Ti 31%; stretches Ti–O"}, {"frequency_cm-1": 361, "symmetry": "B1", "allowed_in": "Raman", "gruneisen_parameter": null, "slope_cm-1_per_GPa": null, "kinetic_energy_and_motion": "Zr 65%, O 30%"}, {"frequency_cm-1": 363, "symmetry": "E", "allowed_in": "Raman and infrared", "gruneisen_parameter": null, "slope_cm-1_per_GPa": null, "kinetic_energy_and_motion": "Zr 50%, O 38%"}, {"frequency_cm-1": 363, "symmetry": "E", "allowed_in": "Raman and infrared", "gruneisen_parameter": null, "slope_cm-1_per_GPa": null, "kinetic_energy_and_motion": "O 46%, Zr 33%, Ti 16%"}, {"frequency_cm-1": 423, "symmetry": "E", "allowed_in": "Raman and infrared", "gruneisen_parameter": null, "slope_cm-1_per_GPa": null, "kinetic_energy_and_motion": "O 91%"}, {"frequency_cm-1": 427, "symmetry": "B2", "allowed_in": "Raman", "gruneisen_parameter": null, "slope_cm-1_per_GPa": null, "kinetic_energy_and_motion": "O 100%"}, {"frequency_cm-1": 431, "symmetry": "A1", "allowed_in": "Raman and infrared", "gruneisen_parameter": null, "slope_cm-1_per_GPa": null, "kinetic_energy_and_motion": "O 96%"}, {"frequency_cm-1": 431, "symmetry": "E", "allowed_in": "Raman and infrared", "gruneisen_parameter": null, "slope_cm-1_per_GPa": null, "kinetic_energy_and_motion": "O 83%"}, {"frequency_cm-1": 457, "symmetry": "B1", "allowed_in": "Raman", "gruneisen_parameter": null, "slope_cm-1_per_GPa": null, "kinetic_energy_and_motion": "O 100%; stretches Ti–O"}, {"frequency_cm-1": 498, "symmetry": "A1", "allowed_in": "Raman and infrared", "gruneisen_parameter": null, "slope_cm-1_per_GPa": null, "kinetic_energy_and_motion": "O 84%; stretches Ti–O"}, {"frequency_cm-1": 514, "symmetry": "A1", "allowed_in": "Raman and infrared", "gruneisen_parameter": null, "slope_cm-1_per_GPa": null, "kinetic_energy_and_motion": "O 97%"}, {"frequency_cm-1": 520, "symmetry": "E", "allowed_in": "Raman and infrared", "gruneisen_parameter": null, "slope_cm-1_per_GPa": null, "kinetic_energy_and_motion": "O 97%"}, {"frequency_cm-1": 584, "symmetry": "B1", "allowed_in": "Raman", "gruneisen_parameter": null, "slope_cm-1_per_GPa": null, "kinetic_energy_and_motion": "O 100%"}, {"frequency_cm-1": 714, "symmetry": "A1", "allowed_in": "Raman and infrared", "gruneisen_parameter": null, "slope_cm-1_per_GPa": null, "kinetic_energy_and_motion": "O 99%; stretches Ti–O"}, {"frequency_cm-1": 787, "symmetry": "B1", "allowed_in": "Raman", "gruneisen_parameter": null, "slope_cm-1_per_GPa": null, "kinetic_energy_and_motion": "O 100%"}, {"frequency_cm-1": 792, "symmetry": "A1", "allowed_in": "Raman and infrared", "gruneisen_parameter": null, "slope_cm-1_per_GPa": null, "kinetic_energy_and_motion": "O 100%"}], "bulk_modulus_GPa": 154, "percent_change_of_axes_for_1_percent_of_volume": {"a": 0.29, "c": 0.43}}, "ground_state": {"method": "r²SCAN", "program": "dft", "energy_above_hull_meV_per_atom": 10, "magnetic_order": "none"}, "notes_on_the_results": {"notes": ["The lines at 79, 221, 358, 431 and 498 cm⁻¹ move too unevenly on the two sides to have a single slope. Squeezing and stretching give Grüneisen parameters of 4.50 and 1.83 at 79 cm⁻¹; 4.02 and 2.04 at 221 cm⁻¹; 5.02 and 1.30 at 358 cm⁻¹; 1.19 and 0.18 at 431 cm⁻¹; −2.51 and −0.79 at 498 cm⁻¹. Any other figure for such a line is the mean of the two sides', and counts as no value.", "An imaginary frequency means that in r²SCAN the crystal would distort along that vibration. Moving the atoms along the vibration at 68i cm⁻¹ would lower the space group to Cm, or further, depending on how its components are combined.", "No shift counts as a value, since the structure is unstable as calculated.", "Its harmonic spectrum, by frozen waves, has a mode of 66i cm⁻¹ at Γ, so the crystal may distort at 0 K, and all of this is for the undistorted structure."]}, "run_times": {"this_property": ["r²SCAN relaxation in a fixed cell, 7 runs (20 atoms, 192 k-points): from 13 s (1 step) to 63 s (8 steps) on 16 vCPUs, summing to 3.6 min.", "r²SCAN DFPT Γ-point phonons with their ground state, 3 runs (20 atoms, 32 k-points): 35 to 37 s each on 16 vCPUs (AMD EPYC), summing to 1.8 min.", "Together these used 87 vCPU-minutes."]}}